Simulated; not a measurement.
{"material": "amorphous SiO₂/largely crystalline HfO₂ with an oxide layer of 75% La and 25% Lu", "family": "dipole layers between amorphous silica and largely crystalline hafnia", "design": {"dopant": "Lu", "codopant": "La", "share": 75}, "added_cations_1e14_per_cm2": {"La": 5.44, "Lu": 1.81}, "method": "Learned potentials made this structure. NEP89 quenched the two films, and PET-MAD relaxed them, and then, with every mass set to 25 u, melted the middle of the stack at 5000 K, held it at 3200 K for 4.5 ps, cooled it to 1400 K in 9 ps and then to 100 K, and relaxed it. r²SCAN at 500 eV (PAW, Γ point, dipole correction) then relaxed it for up to 12 steps, towards 0.12 eV/Å. Atoms tagged 0 stayed where the potentials put them, and those tagged 2 moved as one body. The undoped stacks' and crystalline oxides' values were calculated beforehand in the DFT code, with the same PAW files. A threshold shift is the vacuum step of a blank, which is the same stack with a layer of HfO₂, less this stack's.", "check_against_measurements": "This method missed its check: for six elements, differences between mean shifts were 0.32 V off, where 0.25 was allowed and predicting no change gives 0.44. That supports a large change's direction, and not its size. The other quantities are unchecked. No measured shift was compared for Lu.", "limits": "There is no silicon channel, gate metal or fixed charge, and the layer was put at the interface by hand. The potentials have no explicit long-range electrostatics. PET-MAD's energies favour large dipoles more than r²SCAN's do, so it probably exaggerates differences between layers. The slab's free faces can set its gap. The melt's height is fixed by an assumed volume for each oxide, which the added thickness mostly repeats.", "note": "This is one small glass. Its step scatters from glass to glass by 0.6 to 1.2 V, depending on the layer, so only the mean of many is a prediction. A state's shares are as the DFT code divides it among the atoms, and another division would give other shares.", "zero_of_the_shifts": "The blank only adds HfO₂ to HfO₂, which should shift nothing, yet its vacuum step lies 0.26 ± 0.05 V from that of the stack with no layer, for an unknown cause. So the zero of these shifts is unsure by about that much, and those from the blank were mostly more negative than the measured ones.", "threshold_shift_of_all_cells_V": {"mean": -0.518, "standard_error": 0.065, "cells": 128, "mean_from_the_stack_with_no_layer": -0.254}, "r2SCAN": {"vacuum_step_hafnia_less_silica_eV": -1.847, "slab_gap_eV": 4.038, "highest_filled_state_shares": {"O": 0.94, "Si": 0.03, "Hf": 0.01, "La": 0.02, "Lu": 0.01}, "lowest_empty_state_shares": {"O": 0.39, "Si": 0.0, "Hf": 0.6, "La": 0.0, "Lu": 0.0}, "threshold_shift_V": 0.254, "largest_force_left_eV_per_angstrom": 0.056, "dopants": {"La": {"effective_coordination_number": 5.45, "oxygen_bond_angstrom": 2.434, "share_of_its_oxygens_on_Si": 0.33, "share_of_its_oxygens_on_Hf": 0.74}, "Lu": {"effective_coordination_number": 4.32, "oxygen_bond_angstrom": 2.149, "share_of_its_oxygens_on_Si": 0.6, "share_of_its_oxygens_on_Hf": 0.5}}, "Si_O_Si_bridges": 42, "oxygens_on_one_Si": 12, "O_O_bonds": 0}, "structure_from_the_learned_potentials": {"cell_angstrom": [10.5, 10.5, 29.0], "elements": "O O O Si O O Si O O Si Si Si O O Si Si O Si O Si O Si Si Si O O Si O Si O O O Si Si O O Si O O Si O O Si O O O O O O O O O O Si O Si Si O O Si O O O O O O O O Si O O O O O O O Hf Hf Hf Hf Hf Hf O Hf O Hf O O O O Hf O Hf O O O Hf O O Hf O O O O O O Hf Hf O O O O Hf Hf O O O O O O O O O O Hf O O O O O Hf Hf Hf Hf O Hf O Hf O O O O O Hf La Lu La O La O O O O La Lu La O La O O O O O O", "tags": "10010000100000111011110111110010001010000100001011110011000110000111010121122221211111121222112222112211111121212121211121222121221122221212122111111111111111111111", "positions_angstrom": [[9.626, 8.51, 13.399], [1.394, 6.51, 7.392], [8.62, 4.161, 5.135], [0.492, 6.813, 10.85], [8.257, 10.079, 8.675], [5.277, 7.773, 5.607], [3.845, 8.242, 6.175], [9.301, 0.424, 6.573], [5.049, 8.525, 9.992], [4.896, 7.31, 8.885], [1.675, 0.043, 8.76], [8.517, 4.153, 8.263], [9.757, 8.275, 7.306], [2.667, 0.768, 7.724], [8.099, 9.916, 10.288], [8.683, 1.438, 12.326], [7.405, 1.18, 13.28], [6.628, 7.547, 6.461], [4.231, 6.201, 9.936], [3.318, 1.166, 10.919], [4.022, 2.034, 9.803], [6.266, 7.671, 13.811], [4.367, 3.67, 6.178], [5.39, 9.468, 11.236], [8.253, 8.388, 10.889], [0.828, 8.322, 11.222], [7.304, 3.594, 10.647], [9.679, 3.89, 15.28], [2.022, 5.938, 6.01], [6.277, 7.185, 8.028], [6.601, 10.383, 10.695], [3.202, 4.806, 6.043], [3.911, 0.792, 6.713], [8.727, 9.536, 7.224], [6.466, 2.67, 9.567], [3.847, 7.892, 7.779], [8.832, 7.735, 12.253], [3.892, 2.138, 5.755], [4.679, 3.568, 7.767], [0.535, 7.675, 8.113], [0.061, 2.708, 6.304], [8.441, 2.765, 11.433], [7.195, 4.681, 5.805], [7.486, 8.92, 6.393], [1.434, 8.998, 8.357], [0.747, 5.16, 5.293], [7.632, 6.972, 13.151], [3.81, 9.864, 5.932], [10.393, 6.891, 9.361], [9.082, 0.293, 11.202], [5.779, 8.753, 12.659], [2.738, 2.237, 11.96], [7.202, 4.192, 7.343], [10.064, 4.243, 5.954], [6.367, 4.293, 11.711], [3.3, 6.158, 11.354], [5.148, 2.332, 8.696], [7.341, 6.294, 5.744], [0.371, 0.977, 8.559], [2.81, 2.249, 13.574], [2.166, 0.214, 10.29], [2.702, 7.331, 5.42], [9.688, 4.899, 7.406], [8.979, 2.593, 8.38], [5.714, 4.137, 5.327], [4.371, 2.462, 14.043], [9.736, 6.371, 11.879], [8.134, 4.68, 9.726], [9.943, 1.676, 7.428], [1.761, 5.805, 10.886], [5.21, 1.019, 7.709], [4.254, 0.061, 11.711], [10.092, 0.971, 23.865], [0.915, 9.588, 17.963], [9.273, 1.372, 16.014], [1.343, 3.365, 21.849], [3.095, 4.782, 22.33], [1.343, 2.119, 23.437], [8.349, 7.364, 23.44], [3.197, 5.707, 18.078], [6.595, 4.783, 22.33], [8.183, 3.478, 19.709], [6.543, 1.59, 16.596], [8.395, 8.617, 19.736], [4.426, 7.315, 18.142], [4.853, 3.428, 19.748], [6.862, 7.479, 19.081], [8.354, 8.613, 21.858], [8.08, 4.475, 17.883], [1.344, 5.892, 22.05], [10.096, 10.028, 22.343], [1.346, 8.614, 21.857], [1.509, 3.235, 19.701], [10.053, 4.353, 20.057], [10.099, 8.66, 23.82], [3.094, 8.662, 23.813], [8.344, 2.117, 23.435], [3.092, 3.414, 23.805], [3.163, 4.751, 20.168], [8.023, 3.035, 16.369], [10.093, 3.413, 23.81], [4.844, 0.644, 22.046], [3.278, 2.296, 19.142], [1.226, 1.551, 16.662], [6.671, 9.852, 20.241], [10.092, 9.8, 20.282], [5.09, 8.565, 19.619], [3.022, 6.473, 14.273], [4.846, 5.896, 22.042], [1.739, 7.047, 18.428], [6.592, 3.413, 23.801], [3.998, 0.618, 16.068], [3.092, 10.03, 22.339], [6.807, 0.621, 18.366], [3.099, 6.219, 23.858], [6.593, 4.604, 20.249], [8.346, 0.64, 22.051], [0.402, 1.729, 19.346], [6.386, 2.11, 19.646], [1.064, 6.464, 14.295], [3.094, 0.974, 23.861], [8.778, 6.542, 16.172], [1.342, 0.642, 22.052], [4.842, 3.37, 21.847], [6.594, 10.031, 22.338], [4.831, 4.376, 17.99], [6.596, 6.22, 23.858], [5.202, 9.91, 18.157], [8.35, 3.364, 21.849], [8.347, 5.893, 22.046], [10.206, 0.719, 17.822], [0.299, 2.169, 14.908], [4.843, 2.12, 23.431], [4.847, 7.366, 23.436], [10.095, 6.218, 23.862], [10.096, 4.78, 22.335], [9.894, 7.323, 19.532], [1.346, 7.365, 23.441], [5.321, 6.411, 14.199], [6.597, 8.662, 23.81], [3.102, 9.206, 19.992], [4.845, 8.618, 21.854], [6.592, 0.973, 23.859], [1.139, 8.561, 19.688], [10.199, 5.8, 17.848], [9.587, 5.915, 14.348], [6.528, 6.293, 16.87], [2.005, 0.909, 14.049], [3.097, 9.334, 16.957], [1.979, 3.369, 14.436], [3.349, 5.572, 16.087], [8.426, 9.905, 18.144], [8.521, 2.02, 18.332], [1.39, 9.195, 13.133], [5.508, 4.291, 13.522], [5.819, 0.338, 14.644], [10.027, 1.573, 13.201], [3.357, 2.668, 16.602], [6.762, 4.211, 15.343], [2.998, 8.365, 14.882], [3.204, 7.488, 12.307], [3.688, 5.1, 12.559], [1.617, 4.277, 17.967], [6.429, 8.508, 15.171]]}, "structure_after_r2SCAN": {"cell_angstrom": [10.5, 10.5, 29.0], "elements": "O O O Si O O Si O O Si Si Si O O Si Si O Si O Si O Si Si Si O O Si O Si O O O Si Si O O Si O O Si O O Si O O O O O O O O O O Si O Si Si O O Si O O O O O O O O Si O O O O O O O Hf Hf Hf Hf Hf Hf O Hf O Hf O O O O Hf O Hf O O O Hf O O Hf O O O O O O Hf Hf O O O O Hf Hf O O O O O O O O O O Hf O O O O O Hf Hf Hf Hf O Hf O Hf O O O O O Hf La Lu La O La O O O O La Lu La O La O O O O O O", "tags": "10010000100000111011110111110010001010000100001011110011000110000111010121122221211111121222112222112211111121212121211121222121221122221212122111111111111111111111", "positions_angstrom": [[9.766, 8.67, 13.319], [1.394, 6.51, 7.392], [8.62, 4.161, 5.135], [0.556, 6.826, 10.817], [8.257, 10.079, 8.675], [5.277, 7.773, 5.607], [3.845, 8.242, 6.175], [9.301, 0.424, 6.573], [5.062, 8.539, 9.978], [4.896, 7.31, 8.885], [1.675, 0.043, 8.76], [8.517, 4.153, 8.263], [9.757, 8.275, 7.306], [2.667, 0.768, 7.724], [8.123, 9.977, 10.283], [8.847, 1.557, 12.252], [7.62, 1.318, 13.272], [6.628, 7.547, 6.461], [4.264, 6.184, 9.91], [3.323, 1.182, 10.893], [4.009, 2.035, 9.767], [6.36, 7.748, 13.758], [4.367, 3.67, 6.178], [5.412, 9.499, 11.202], [8.32, 8.462, 10.881], [0.923, 8.336, 11.134], [7.329, 3.638, 10.609], [9.915, 3.954, 15.185], [2.022, 5.938, 6.01], [6.277, 7.185, 8.028], [6.619, 10.432, 10.686], [3.202, 4.806, 6.043], [3.911, 0.792, 6.713], [8.727, 9.536, 7.224], [6.467, 2.684, 9.572], [3.847, 7.892, 7.779], [8.947, 7.846, 12.236], [3.892, 2.138, 5.755], [4.679, 3.568, 7.767], [0.535, 7.675, 8.113], [0.061, 2.708, 6.304], [8.52, 2.875, 11.379], [7.195, 4.681, 5.805], [7.486, 8.92, 6.393], [1.434, 8.998, 8.357], [0.747, 5.16, 5.293], [7.752, 7.09, 13.143], [3.81, 9.864, 5.932], [10.402, 6.87, 9.352], [9.128, 0.393, 11.128], [5.839, 8.825, 12.632], [2.796, 2.299, 11.907], [7.202, 4.192, 7.343], [10.064, 4.243, 5.954], [6.409, 4.379, 11.654], [3.345, 6.148, 11.319], [5.148, 2.332, 8.696], [7.341, 6.294, 5.744], [0.371, 0.977, 8.559], [2.99, 2.305, 13.504], [2.156, 0.234, 10.296], [2.702, 7.331, 5.42], [9.688, 4.899, 7.406], [8.979, 2.593, 8.38], [5.714, 4.137, 5.327], [4.562, 2.504, 13.924], [9.818, 6.447, 11.884], [8.138, 4.734, 9.696], [9.943, 1.676, 7.428], [1.804, 5.795, 10.866], [5.21, 1.019, 7.709], [4.257, 0.073, 11.676], [10.44, 1.144, 23.7], [1.246, 9.736, 17.818], [9.514, 1.431, 15.902], [1.691, 3.537, 21.684], [3.443, 4.954, 22.165], [1.69, 2.292, 23.272], [8.696, 7.536, 23.275], [3.506, 5.824, 17.957], [6.943, 4.956, 22.165], [8.519, 3.624, 19.552], [6.784, 1.72, 16.492], [8.727, 8.75, 19.579], [4.754, 7.414, 18.01], [5.19, 3.568, 19.59], [7.19, 7.61, 18.964], [8.702, 8.786, 21.692], [8.378, 4.584, 17.734], [1.692, 6.065, 21.885], [10.443, 10.201, 22.178], [1.694, 8.786, 21.692], [1.814, 3.376, 19.566], [10.381, 4.527, 19.901], [10.446, 8.833, 23.654], [3.442, 8.835, 23.648], [8.692, 2.29, 23.27], [3.44, 3.587, 23.64], [3.506, 4.924, 20.008], [8.278, 3.132, 16.243], [10.441, 3.586, 23.645], [5.191, 0.816, 21.881], [3.588, 2.444, 19.041], [1.457, 1.73, 16.584], [7.01, 10.005, 20.085], [10.423, 9.956, 20.109], [5.429, 8.698, 19.455], [3.115, 6.493, 14.203], [5.194, 6.069, 21.877], [2.073, 7.207, 18.231], [6.94, 3.586, 23.636], [4.231, 0.72, 15.962], [3.44, 10.203, 22.174], [7.12, 0.748, 18.241], [3.447, 6.392, 23.693], [6.929, 4.752, 20.091], [8.694, 0.813, 21.886], [0.678, 1.896, 19.25], [6.702, 2.247, 19.517], [1.166, 6.422, 14.291], [3.442, 1.146, 23.696], [9.024, 6.666, 16.063], [1.69, 0.814, 21.887], [5.189, 3.542, 21.682], [6.941, 10.204, 22.173], [5.152, 4.498, 17.83], [6.944, 6.392, 23.692], [5.548, 10.008, 17.988], [8.698, 3.537, 21.684], [8.694, 6.066, 21.881], [10.502, 0.847, 17.727], [0.508, 2.234, 14.798], [5.19, 2.292, 23.266], [5.195, 7.539, 23.271], [10.442, 6.391, 23.697], [10.443, 4.952, 22.17], [10.232, 7.469, 19.357], [1.694, 7.538, 23.276], [5.422, 6.488, 14.106], [6.945, 8.834, 23.645], [3.437, 9.318, 19.805], [5.193, 8.791, 21.689], [6.939, 1.146, 23.694], [1.462, 8.696, 19.519], [10.522, 5.934, 17.657], [9.686, 5.92, 14.233], [6.812, 6.392, 16.768], [2.188, 0.963, 13.987], [3.391, 9.385, 16.821], [2.196, 3.436, 14.377], [3.601, 5.606, 15.971], [8.738, 10.022, 17.99], [8.82, 2.134, 18.208], [1.55, 9.268, 13.016], [5.642, 4.381, 13.489], [6.045, 0.413, 14.572], [10.234, 1.707, 13.053], [3.593, 2.789, 16.489], [7.065, 4.34, 15.186], [3.073, 8.397, 14.776], [3.278, 7.502, 12.236], [3.752, 5.116, 12.534], [1.918, 4.412, 17.84], [6.534, 8.569, 15.129]]}, "run_times": ["melt and quench of 2 cells with the learned potential PET-MAD, 64 runs (164 atoms): 2,238 to 6,788 s each on 4 vCPUs (AMD EPYC, Intel Xeon).", "r²SCAN relaxation, 128 runs (164 atoms): 142 to 1,430 s each on 16 vCPUs (AMD EPYC, Intel Xeon).", "HSE06 single point, 4 runs (164 atoms): 454 to 847 s each on 16 vCPUs (AMD EPYC, Intel Xeon)."]}